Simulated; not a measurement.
{"formula": "Ag(NO3)2", "space_group": "P2_1/c", "property": "lattice thermal conductivity", "of": {"temperature_K": 600}, "method": {"name": "the phonons' Boltzmann equation with three-phonon, four-phonon and isotope scattering but none by spins, and wave-like tunnelling between branches, on forces from r²SCAN+rVV10", "program": "The DFT code, phono3py 4.13 and FourPhonon 1.3, with our own scripts for the force constants", "known_error": "In our tests near 300 K, some in PBEsol, crystals that were too anharmonic for this method or had imaginary modes came out at 0.3 to 4 times the measured value."}, "notes": ["The crystal is taken as perfectly ordered, and any mixing of its elements on one kind of site, as in a solid solution, would usually lower the conductivity, and greatly if their masses differ widely.", "The forces are those of the ferromagnetic state that was calculated, at 0 K. Heat that the spins carry is left out, and so is their scattering of phonons. That scattering would lower the lattice's part, above all where the spins are disordered. In our test at 300 K, MnF₂, MnO and MnTe, and NiO and Fe₂O₃ with a U, came out at 0.7 to 1.4 times their measured conductivities, but Cr₂O₃ at 3.4 times.", "An element's sites are numbered in the order in which the structure lists them.", "Wavevectors q are in the reciprocal axes of the conventional cell.", "The remaining notes are on the crystal's structure and ground state.", "Without a U, the gap in r²SCAN+rVV10 of a compound with moments on an open d shell can be several times too narrow.", "r²SCAN+rVV10 can choose the wrong magnetic order, or give one to a crystal that really has none."], "caution": "Some of these results are doubtful; see the notes after them.", "values": {"conductivity_W_per_m_K": null}, "structure": {"cell": {"a": 4.392, "b": 6.336, "c": 8.26, "beta": 108.83}, "sites": [["Ag", "2a", 0, 0, 0], ["N", "4e", 0.3088, 0.1845, 0.3295], ["O", "4e", 0.0336, 0.2069, 0.2173], ["O", "4e", 0.3751, 0.198, 0.9608], ["O", "4e", 0.5053, 0.058, 0.3141]], "relaxed_in": "r²SCAN+rVV10", "starting_structure": "a guess, made by putting other elements into another crystal's structure, and relaxing or resizing it with learned potentials"}, "ground_state": {"method": "r²SCAN+rVV10", "program": "dft", "energy_above_hull_meV_per_atom": 0, "magnetic_order": "ferromagnetic", "kind_of_order_is_decided_in_this_method": false}, "notes_on_the_results": {"notes": ["The conductivity isn't settled, since the calculation gives its phonons a mean width of 31.6% of their frequencies, counting none as over 100%, which is too wide for the method, whose limit is 8%. That width may be the method's error, since the crystal has stiff bonds, with phonons up to 1505 cm⁻¹, and where such bonds swing, as in a molecular ion, this method can overstate four-phonon scattering. Without four-phonon scattering, whose calculated rates are unsure once they are so high, the mean width would be 4.7%. The fitted force constants give no imaginary phonon.", "Much of the heat would pass by tunnelling between modes, which this method overestimates in a crystal of weakly bound layers, chains or molecules. The solution itself came to 0.95 W/(m K), as a mean over directions. That and the figures below may be far off, and count as no values. In our tests, crystals that were too anharmonic mostly came out at 0.4 to 0.9 times their measured conductivities, but CuI at 4 times. The force constants were fitted to the forces in 78 randomly displaced supercells, without the long-range forces of Born charges, which couldn't be calculated.", "By direction, the solution came to 0.91 W/(m K) along a, 0.87 along b and 1.03 along c, and its principal values are 0.87, 0.90 and 1.09. The lowest lies along b. The lowest isn't settled, since much of it is tunnelling between modes, which this method overestimates across weakly bound layers or chains.", "The heat capacity is 2.84 MJ/(m³ K). In displacements as large as classical thermal motion's, the cubic forces are 19% of the harmonic ones. The strongest bonds set that figure, which says little of a loosely held atom. Over all the modes, most of which carry little heat, the phonons' widths are on average 31.6% of their frequencies, and would be 4.7% without four-phonon scattering. Four-phonon collisions make 61% of the scattering of those that carry the heat.", "Half of the heat is carried by phonons below 39 cm⁻¹, and nine tenths below 276, in a spectrum that reaches 1505 and whose widest gap runs from 325 to 720. Half is carried by free paths of over 1.5 nm, in modes that hold 0.87% of the heat capacity. Half is carried by phonons that are faster than 2.0 km/s, and half by those that live longer than 0.74 ps. These medians follow whichever modes still carry the heat, so more scattering can raise them.", "By frequency, in steps of 50 cm⁻¹ from zero, the shares of the heat are 59, 16, 3, 2, 3 and 12%, with 5% above 300. By branch, counted from the lowest at each wavevector, the first 6 carry 15, 27, 19, 6, 4 and 2%, and the other 48 together 25%.", "These are the 8 modes with the largest shares of the heat on this mesh of 385 wavevectors, each with its number of equivalent wavevectors, its frequency, speed and lifetime, and their joint share: branch 2 at q = (0, 1/7, 0), ×2, 21 cm⁻¹, 2.8 km/s, 5.6 ps, 3.5%; branch 3 at q = (1/11, 0, 0), ×2, 21 cm⁻¹, 2.8 km/s, 5.8 ps, 3.4%; branch 2 at q = (0, 0, 1/5), ×2, 25 cm⁻¹, 2.8 km/s, 4.7 ps, 3.2%; branch 3 at q = (0, 0, 1/5), ×2, 33 cm⁻¹, 3.7 km/s, 2.7 ps, 3.2%; branch 2 at q = (1/11, 0, 0), ×2, 14 cm⁻¹, 1.9 km/s, 11 ps, 2.9%; branch 3 at q = (1/11, 1/7, 0), ×4, 33 cm⁻¹, 3.1 km/s, 2.2 ps, 2.8%; branch 2 at q = (1/11, 0, −1/5), ×2, 20 cm⁻¹, 2.8 km/s, 4.1 ps, 2.7%; branch 3 at q = (0, 1/7, 0), ×2, 24 cm⁻¹, 3.1 km/s, 2.3 ps, 1.8%. The modes nearest Γ also stand for the longer waves that the mesh misses, so their shares, and those of the lowest frequencies, depend on the mesh. The four-phonon rates are sampled at random, so the lifetime and share of a mode that is scattered mostly that way can be far off.", "It would be 58% higher without four-phonon scattering, the same with one isotope of each element, and the same by relaxation times, which treat every collision as resisting the flow. Tunnelling between modes gives 76% of it, or 0.73 W/(m K), which is left out of the shares of the heat above. Our own correction for the longest sound waves, which phono3py's mesh samples poorly, gives 4% of the conductivity. In grains of 100 nm, whose walls scatter every phonon, it is 0.94 W/(m K), or 99% as much. That includes 0.73 W/(m K) of tunnelling, which was calculated again with the walls' scattering added to the modes' widths. Of the heat in those grains, tunnelling aside, half is carried below 41 cm⁻¹ and nine tenths below 278, and the lowest three branches carry 60%. Tunnelling isn't calculated again for the mean values without four-phonon scattering and with one isotope of each element, but is held at 0.73 W/(m K).", "By the fitted force constants, the lowest optical mode at Γ is 53 cm⁻¹, with 74% of its kinetic energy on Ag and 25% on O (14% on O3); and the lowest mode of the waves that double the cell, at q = (0, 1/2, 1/2), is 32 cm⁻¹, with 64% of its kinetic energy on Ag and 30% on O (12% on O2 and 11% on O1). Under 40 cm⁻¹ the fit can be off by tens of cm⁻¹, and can hide a weak instability. A mode can be low because its atoms are heavy, so these shares needn't show which atom is held most loosely.", "At 600 K its phonons are strongly damped. Heat then also shifts their frequencies, which is left out, and can change the value by a third or more. The widths and the four-phonon share may be too high, and the conductivity too low, since the crystal has stiff bonds, with phonons up to 1505 cm⁻¹, and where such bonds swing, as in a molecular ion, this method can overstate four-phonon scattering.", "A separate calculation of its harmonic spectrum, by frozen waves, found no imaginary mode at its own wavevectors.", "The remaining notes are on the crystal's structure and ground state.", "The magnetic order is undecided, since the lowest states are too close to rank with confidence.", "The gap depends on the order: in r²SCAN+rVV10 and on the same k-points, another state, with opposed spins and no net moment, has a gap that is 0.26 eV wider."]}, "run_times": {"this_property": ["Drawing of randomly displaced supercells: 2 s on 4 vCPUs (AMD EPYC).", "r²SCAN+rVV10 single point, 82 runs (spin-polarised): from 25 s (54 atoms, 24 k-points) to 3.1 min (90 atoms, 48 k-points) on 16 vCPUs, summing to 87 min.", "PBEsol+U single point, 4 runs (18 atoms, spin-polarised): from 9 s (24 k-points, light settings) to 14 s (54 k-points) on 4 vCPUs (AMD EPYC), summing to 42 s.", "PBEsol+U search for the lowest filling of the orbitals, 2 runs (18 atoms, spin-polarised, light settings): 6 s (16 k-points) and 6 s (12 k-points) on 4 vCPUs (AMD EPYC).", "PBEsol+U relaxation, 3 runs (18 atoms, spin-polarised): from 17 s (162 k-points, 2 steps) to 30 s (90 k-points, 13 steps) on 16 vCPUs (AMD EPYC), summing to 76 s.", "PBEsol+U single point with band energies, 3 runs (18 atoms, 360 k-points, spin-polarised): from 19 s (bands at 21 k-points) to 33 s (bands at 278 k-points) on 16 vCPUs, summing to 72 s.", "phono3py and FourPhonon, phonon Boltzmann transport with three-phonon scattering and randomly sampled four-phonon processes, after a fit of force constants to given forces (18 atoms, 385 three-phonon q-points): 5.5 min on 16 vCPUs (Intel Xeon).", "Together these used 25 vCPU-hours."]}}